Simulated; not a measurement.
{"formula": "C10H14MnN4O8", "space_group": "P-1", "property": "electric field gradients and quadrupole couplings", "method": {"name": "r²SCAN+rVV10", "program": "dft", "known_error": "In our tests on 74 crystals, none a known magnet or with a U, 83 quadrupole couplings lay typically 10% from the measured ones, but small ones can be far off, and in four salts with nearly degenerate d orbitals Fe's Mössbauer splittings were mostly 1.6 to 3 times too large."}, "notes": ["The gradients are for atoms at rest. Vzz is the tensor's principal value of largest size. A coupling is the size of eQVzz/h, for the isotope's tabulated quadrupole moment Q (Stone, IAEA, INDC(NDS)-0833, 2021). A site's number counts its element's sites in the structure's order.", "The gradients are those of the magnetic state, whose order, uneven filling of the orbitals or slight distortion can give a site a gradient or an asymmetry that the structure's symmetry forbids. Where it makes a site's atoms differ, the largest is given. An NQR line leaves out the hyperfine field of that order, which would split it.", "Our tests had no ²H, and no ¹⁴N in a molecule. Where water or a CH₃, NH₃ or NH₄ group turns, a measured coupling is an average, and can be far smaller.", "The remaining notes are on the crystal's structure and ground state.", "Without a U, the gap in r²SCAN+rVV10 of a compound with moments on an open d shell can be several times too narrow.", "r²SCAN+rVV10 can choose the wrong magnetic order, or give one to a crystal that really has none."], "caution": "Some of these results are doubtful; see the notes after them.", "structure": {"cell": {"a": 5.195, "b": 7.111, "c": 9.653, "alpha": 81.31, "beta": 91.03, "gamma": 73.63}, "sites": [["Mn", "1a", 0, 0, 0], ["C", "2i", 0.1079, 0.1717, 0.7178], ["C", "2i", 0.1625, 0.6894, 0.2584], ["C", "2i", 0.2906, 0.5173, 0.3516], ["C", "2i", 0.3604, 0.5271, 0.8061], ["C", "2i", 0.4634, 0.5953, 0.6825], ["O", "2i", 0.1812, 0.205, 0.0877], ["O", "2i", 0.2108, 0.2119, 0.6047], ["O", "2i", 0.2123, 0.0287, 0.8145], ["O", "2i", 0.2663, 0.0343, 0.3627], ["N", "2i", 0.2714, 0.7445, 0.1408], ["N", "2i", 0.4909, 0.3608, 0.8915], ["H", "2i", 0.1683, 0.6071, 0.8405], ["H", "2i", 0.1982, 0.4738, 0.446], ["H", "2i", 0.2312, 0.1, 0.4446], ["H", "2i", 0.2505, 0.1517, 0.1856], ["H", "2i", 0.319, 0.249, 0.034], ["H", "2i", 0.3513, 0.7327, 0.6167], ["H", "2i", 0.4534, 0.9499, 0.3769]], "relaxed_in": "r²SCAN+rVV10", "starting_structure": "a measured one from the Crystallography Open Database"}, "values": {"sites": {"Mn": {"Vzz_1e21_V_per_m2": -4.39, "asymmetry": 0.34, "Vzz_axis": "at 39° to its shortest bond (to O)", "isotope": "55Mn", "quadrupole_coupling_size_MHz": 35.0, "highest_NQR_line_MHz": 10.3}, "C1": {"Vzz_1e21_V_per_m2": 3.51, "asymmetry": 0.12}, "C2": {"Vzz_1e21_V_per_m2": 2.91, "asymmetry": 0.61}, "C3": {"Vzz_1e21_V_per_m2": 4.17, "asymmetry": 0.16}, "C4": {"Vzz_1e21_V_per_m2": 3.64, "asymmetry": 0.68}, "C5": {"Vzz_1e21_V_per_m2": 3.98, "asymmetry": 0.06}, "O1": {"Vzz_1e21_V_per_m2": -12.4, "asymmetry": 0.83, "isotope": "17O", "quadrupole_coupling_size_MHz": 7.67, "highest_NQR_line_MHz": 2.09}, "O2": {"Vzz_1e21_V_per_m2": -12.7, "asymmetry": 0.52, "isotope": "17O", "quadrupole_coupling_size_MHz": 7.86, "highest_NQR_line_MHz": 2.25}, "O3": {"Vzz_1e21_V_per_m2": -11.8, "asymmetry": 0.67, "isotope": "17O", "quadrupole_coupling_size_MHz": 7.3, "highest_NQR_line_MHz": 2.04}, "O4": {"Vzz_1e21_V_per_m2": -13.2, "asymmetry": 0.87, "isotope": "17O", "quadrupole_coupling_size_MHz": 8.19, "highest_NQR_line_MHz": 2.21}, "N1": {"Vzz_1e21_V_per_m2": -9.36, "asymmetry": 0.09, "isotope": "14N", "quadrupole_coupling_size_MHz": 4.63, "highest_NQR_line_MHz": 3.57}, "N2": {"Vzz_1e21_V_per_m2": -10.5, "asymmetry": 0.05, "isotope": "14N", "quadrupole_coupling_size_MHz": 5.18, "highest_NQR_line_MHz": 3.95}, "H1": {"Vzz_1e21_V_per_m2": 2.58, "asymmetry": 0.07, "isotope": "2H", "quadrupole_coupling_size_MHz": 0.178, "highest_NQR_line_MHz": 0.137}, "H2": {"Vzz_1e21_V_per_m2": 2.74, "asymmetry": 0.02, "isotope": "2H", "quadrupole_coupling_size_MHz": 0.189, "highest_NQR_line_MHz": 0.143}, "H3": {"Vzz_1e21_V_per_m2": 3.78, "asymmetry": 0.11, "isotope": "2H", "quadrupole_coupling_size_MHz": 0.261, "highest_NQR_line_MHz": 0.203}, "H4": {"Vzz_1e21_V_per_m2": 3.28, "asymmetry": 0.1, "isotope": "2H", "quadrupole_coupling_size_MHz": 0.227, "highest_NQR_line_MHz": 0.176}, "H5": {"Vzz_1e21_V_per_m2": 3.24, "asymmetry": 0.11, "isotope": "2H", "quadrupole_coupling_size_MHz": 0.224, "highest_NQR_line_MHz": 0.174}, "H6": {"Vzz_1e21_V_per_m2": 2.81, "asymmetry": 0.04, "isotope": "2H", "quadrupole_coupling_size_MHz": 0.194, "highest_NQR_line_MHz": 0.147}, "H7": {"Vzz_1e21_V_per_m2": 3.35, "asymmetry": 0.14, "isotope": "2H", "quadrupole_coupling_size_MHz": 0.231, "highest_NQR_line_MHz": 0.182}}}, "ground_state": {"method": "r²SCAN+rVV10", "program": "dft", "energy_above_hull_meV_per_atom": 215, "magnetic_order": "ferromagnetic", "kind_of_order_is_decided_in_this_method": false}, "notes_on_the_results": {"notes": ["By Löwdin's projections, Mn's d orbitals hold 5.22 electrons, and dxy + dx²−y² − (dxz + dyz)/2 − dz² is −0.03, with z along the axis of Vzz. These counts move charge from anions to cations, so they compare only between sites with like neighbours, and to about 0.03 electron. A positive imbalance makes Vzz more positive, but uneven p orbitals, which aren't counted, often outweigh it.", "Where the asymmetry is near 1, Vzz's sign and axis say little.", "The remaining notes are on the crystal's structure and ground state.", "Its volume ends 5% smaller than in the measured structure from which it began. The calculation leaves out thermal and zero-point expansion.", "The magnetic order is undecided, since the lowest states are too close to rank with confidence.", "The gap depends on the order: in r²SCAN+rVV10 and on the same k-points, another state, with opposed spins and no net moment, has a gap that is 0.07 eV wider."]}, "run_times": {"this_property": ["r²SCAN+rVV10 single point with electric field gradients (37 atoms, 120 k-points, spin-polarised): 58 s on 16 vCPUs (AMD EPYC).", "r²SCAN+rVV10 single point (37 atoms, 120 k-points, spin-polarised): 63 s on 16 vCPUs (AMD EPYC).", "Together these used 32 vCPU-minutes."]}}